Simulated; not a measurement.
{"formula": "Ca(SCN)2", "space_group": "C2/c", "property": "point defect", "of": {"defect": "Li on Ca's site"}, "method": {"name": "DD-RSH-CAM supercell at one k-point, with the atoms held where r²SCAN left them after a search in PBEsol, and corrected for its size", "program": "VASP 6.6.1, with our DFT code for the band gap and the permittivities, and pydefect 0.10.1 for the correction", "known_error": "Four deep acceptors' levels were 0.4 to 1.2 eV deeper than measured."}, "notes": ["Charges from +1 to −1 were calculated, in a supercell of 56 atoms whose images lie 10.1 Å apart. There, at one mean-value k-point, away from Γ, VASP relaxed ten defect structures with PBEsol, and then, with r²SCAN, the best at each charge that the defect held. A relaxation stops, often at its first step in the second functional, once it is predicted to gain under 4 meV more in the first or 8 meV in the second, and that gain is counted. One that runs out of steps may have up to 50 meV left. The size correction (after Kumagai and Oba) uses a static permittivity of 5.7 to 8.6 by axis.", "Only the nearest neighbours are listed, so longer bonds may be left out.", "The remaining notes are on the crystal's structure and ground state.", "The gap in r²SCAN is typically 20 to 30% too narrow, by our tests."], "caution": "Some of these results are doubtful; see the notes after them.", "values": {"host_band_gap_eV": 5.93, "stable_charges": [0, -1], "further_charges_may_be_stable": true, "transition_levels": [{"charges": "0/-1", "above_valence_band_eV": 1.19, "below_conduction_band_eV": 4.75}]}, "structure": {"cell": {"a": 9.754, "b": 6.404, "c": 7.761, "beta": 90.29}, "sites": [["Ca", "4e", 0, 0.0883, 0.25], ["C", "8f", 0.1162, 0.3599, 0.8979], ["N", "8f", 0.0566, 0.2128, 0.95], ["S", "8f", 0.2006, 0.4426, 0.3233]], "relaxed_in": "r²SCAN", "starting_structure": "a measured one from the Crystallography Open Database"}, "ground_state": {"method": "r²SCAN", "program": "our DFT code", "energy_above_hull_meV_per_atom": 193, "magnetic_order": "none"}, "notes_on_the_results": {"notes": ["VASP then ran DD-RSH-CAM on two of the defect's structures and on the perfect cell, with the atoms held. Those are the states that were stable in r²SCAN or might become so, and the hybrid hasn't tested any other charge. The valence-band top is the perfect cell's highest level, moved by r²SCAN's step from its k-point to the true top, and the gap of 5.9 eV is DD-RSH-CAM's by our DFT code. DD-RSH-CAM's share of exact exchange falls from 100% at short range to 28% at long range, which is the inverse of the crystal's electronic permittivity, and is half way between at 0.4 Å.", "As the Fermi level rises through the gap, the defect's charge goes from 0 to −1. (0/−1) lies 1.19 eV above the valence-band top and 4.75 eV below the conduction-band bottom. No positive state was found to be stable in the gap (but no starting structure put a second hole into the first one's distortion).", "Counting from the valence-band top, the study from r²SCAN's energies, in HSE06's gap of 4.6 eV, has (0/−1) at 1.03 eV. That puts (0/−1) 3.56 eV below HSE06's conduction-band bottom. That study's energy at a charge of 0 isn't plain r²SCAN's, whose self-interaction tends to spread a carrier. The trapped hole's energy is taken from its orbital, as calculated in the same structure without that carrier.", "At a charge of −1, it has 2 N at 2.04 to 2.07 Å and 1 S at 2.68 Å, where Ca had 4 N at 2.53 Å and 4 S at 3.05 to 3.12 Å (of which 2 N are now 2.97 to 3.66 Å away and 3 S are now 3.27 to 3.60 Å away), and lies 0.9 Å off the site. At a charge of 0, with one unpaired electron and 60% of the atoms' spin on two S, it has 2 N at 2.06 to 2.10 Å and 1 S at 2.62 Å, where Ca had 4 N at 2.53 Å and 4 S at 3.05 to 3.12 Å (of which 2 N are now 2.81 to 3.87 Å away and 3 S are now 3.48 to 3.70 Å away), and lies 0.9 Å off the site, and one S atom has moved 0.8 Å off its site.", "At a charge of 0, DD-RSH-CAM leaves a force of 0.8 eV/Å, net of any in the perfect cell, on an atom, so that state might gain up to some tenths of an eV by relaxing. With self-interaction taken out, the study in r²SCAN traps a hole 1.03 eV from the valence-band top, at a charge of 0. Methods can differ by half an eV or more on such a carrier, even on one structure."]}, "run_times": {"this_property": ["Our DFT code, r²SCAN DFPT permittivity and Born charges with their ground state (14 atoms, 48 k-points, further k-points of its own for the field's response): 15 s on 4 vCPUs (Intel Xeon 6975P-C).", "Our DFT code, RPA@r²SCAN dielectric matrix at one q-point with its ground state (14 atoms, 3 k-points, 1,011 empty bands, 150 eV screening cutoff): 18 s on 16 vCPUs (Intel Xeon).", "Our DFT code, DD-RSH-CAM single point (14 atoms, 24 k-points): 44 s on 16 vCPUs (Intel Xeon).", "Our DFT code, DD-RSH-CAM's screened stand-in single point with band energies (14 atoms, 24 k-points, bands at 7 k-points): 84 s on 16 vCPUs (Intel Xeon).", "Our DFT code, r²SCAN single point (14 atoms, 48 k-points): 9 s on 4 vCPUs (Intel Xeon Platinum 8488C).", "Our DFT code, HSE06 single point with band energies (14 atoms, 24 k-points, bands at 7 k-points): 73 s on 16 vCPUs (AMD EPYC).", "Our DFT code, r²SCAN single point with band energies (14 atoms, 75 k-points, bands at 4 k-points): 12 s on 4 vCPUs (AMD EPYC).", "Our DFT code, r²SCAN DFPT Γ-point phonons, permittivity and Born charges with their ground state (14 atoms, 48 k-points, further k-points of its own for the field's response): 26 s on 16 vCPUs (AMD EPYC).", "pydefect, finite-size charge corrections, 19 runs: 2 to 4 s each on 4 vCPUs, summing to 58 s.", "Its runs, timed or not, include those on the perfect crystal, and the semilocal search for the defect's structures."]}}